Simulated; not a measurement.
{"material": "amorphous SiO₂/largely crystalline HfO₂ with an oxide layer of 50% B and 50% Sc, at 10.9×10¹⁴ cations/cm²", "family": "thinner and thicker dipole layers between amorphous silica and largely crystalline hafnia", "design": {"dopant": "Sc", "codopant": "B", "share": 50, "cations": 12}, "added_cations_1e14_per_cm2": {"B": 5.44, "Sc": 5.44}, "method": "Learned potentials made this structure. NEP89 quenched the two films, and PET-MAD relaxed them, and then, with every mass set to 25 u, melted the middle of the stack at 5000 K, held it at 3200 K for 4.5 ps, cooled it to 1400 K in 9 ps and then to 100 K, and relaxed it. r²SCAN at 500 eV (PAW, Γ point, dipole correction) then relaxed it for up to 12 steps, towards 0.12 eV/Å. Atoms tagged 0 stayed where the potentials put them, and those tagged 2 moved as one body. The undoped stacks' and crystalline oxides' values were calculated beforehand in the DFT code, with the same PAW files. A threshold shift is the vacuum step of a blank, which is the same stack with a layer of HfO₂, less this stack's. The blank's layer has as many cations as this one. What HSE06 adds to the blank is taken from a blank with eight. No cell was tested for whether bonds still join the silica to the hafnia.", "check_against_measurements": "At this dose the method failed its check. With La, Al and Y, mean shifts from the blank were 0.37 V off, where predicting no shift gives 0.29, though the three came out in the measured order. From the stack with no layer, which wasn't the check's zero, they were 0.20 V off. The measured values were interpolated or scaled from other doses, and the other elements and quantities are unchecked at this one. No measured shift was compared for B. Measured with Sc alone, in other stacks: −0.05 V for a whole film of its oxide, with fixed charge taken out (Adachi et al., ECS Transactions 11(4), 157, 2007).", "limits": "There is no silicon channel, gate metal or fixed charge, and the layer was put at the interface by hand. The potentials have no explicit long-range electrostatics. PET-MAD's energies favour large dipoles more than r²SCAN's do, so it probably exaggerates differences between layers. The slab's free faces can set its gap. The melt's height is fixed by an assumed volume for each oxide, which the added thickness mostly repeats.", "note": "This is one small glass. Its step scatters from glass to glass by 0.6 to 1.2 V, depending on the layer, so only the mean of many is a prediction. A state's shares are as the DFT code divides it among the atoms, and another division would give other shares.", "zero_of_the_shifts": "The blank only adds HfO₂ to HfO₂, which should shift nothing, yet its vacuum step lies 0.41 ± 0.05 V from that of the stack with no layer, for an unknown cause. So the zero of these shifts is unsure by about that much, and those from the blank were mostly more negative than the measured ones. This layer's mean shift is negative from the blank and positive from the stack with no layer, so the calculation doesn't show which way it moves a threshold.", "threshold_shift_of_all_cells_V": {"mean": -0.246, "standard_error": 0.081, "cells": 127, "mean_from_the_stack_with_no_layer": 0.161}, "r2SCAN": {"vacuum_step_hafnia_less_silica_eV": -2.682, "slab_gap_eV": 3.518, "highest_filled_state_shares": {"Si": 0.01, "O": 0.94, "Hf": 0.0, "Sc": 0.04, "B": 0.02}, "lowest_empty_state_shares": {"Si": 0.0, "O": 0.39, "Hf": 0.6, "Sc": 0.0, "B": 0.0}, "threshold_shift_V": 0.839, "largest_force_left_eV_per_angstrom": 0.095, "dopants": {"B": {"effective_coordination_number": 2.94, "oxygen_bond_angstrom": 1.368, "share_of_its_oxygens_on_Si": 0.28, "share_of_its_oxygens_on_Hf": 0.39}, "Sc": {"effective_coordination_number": 4.41, "oxygen_bond_angstrom": 2.035, "share_of_its_oxygens_on_Si": 0.33, "share_of_its_oxygens_on_Hf": 0.46}}, "Si_O_Si_bridges": 42, "oxygens_on_one_Si": 12, "O_O_bonds": 0}, "structure_from_the_learned_potentials": {"cell_angstrom": [10.5, 10.5, 30.0], "elements": "Si O O O O Si O Si O O O O O O O O Si O O O O Si Si O Si Si Si Si O O O O O O O O O Si O O O Si Si O O O Si O Si Si Si Si O O Si O O O O O O O Si Si O O Si Si O Si O O Hf O O O Hf O O Hf O Hf Hf Hf O O O Hf Hf Hf O O O O O O O O O O O Hf O Hf Hf O O O Hf Hf O Hf O Hf O O O O O Hf Hf O O O O O Hf O O O O Hf Hf O Hf O O O O O O O Hf Hf Sc O O B B O Sc O O B Sc Sc O O O O B O Sc Sc O O B O O O O O B O", "tags": "111110011001101000000000011101110111111111001001100110110110101100000001212111111121211212121212122122221121111111212222212221112212211122221222111111111111111111111111111111", "positions_angstrom": [[2.776, 0.625, 11.17], [5.521, 3.352, 10.87], [10.043, 8.646, 13.08], [2.387, 0.119, 12.613], [4.078, 10.477, 10.479], [8.188, 0.898, 6.9], [1.486, 5.811, 5.251], [2.505, 2.885, 15.71], [10.063, 6.734, 11.191], [5.612, 6.841, 7.248], [10.018, 4.666, 8.51], [7.946, 3.237, 9.76], [5.625, 6.436, 13.084], [2.063, 1.444, 7.871], [8.699, 8.878, 10.604], [3.98, 1.221, 5.922], [5.26, 0.381, 6.493], [0.76, 6.857, 7.566], [5.217, 0.581, 8.094], [10.128, 4.132, 6.004], [8.543, 2.496, 7.227], [6.962, 6.324, 8.046], [1.515, 7.2, 6.16], [6.756, 0.891, 6.088], [4.861, 9.972, 9.202], [1.133, 6.353, 11.266], [9.219, 2.32, 10.247], [9.253, 1.946, 12.54], [9.312, 0.175, 5.926], [3.836, 4.192, 12.746], [7.359, 4.853, 11.847], [1.982, 7.64, 11.63], [3.102, 7.544, 6.374], [8.087, 2.246, 13.582], [1.589, 1.767, 15.012], [3.146, 2.215, 11.216], [6.268, 9.428, 9.808], [4.619, 7.365, 13.883], [1.552, 0.194, 10.182], [10.251, 1.728, 9.147], [6.523, 5.437, 9.377], [4.408, 2.9, 11.953], [1.259, 4.335, 5.964], [4.125, 8.691, 8.509], [1.558, 5.688, 9.848], [7.865, 5.227, 7.181], [2.407, 1.551, 6.241], [8.008, 7.207, 12.703], [7.155, 5.881, 13.084], [0.943, 5.465, 8.388], [9.067, 4.085, 7.259], [7.758, 9.144, 9.281], [8.695, 1.095, 11.232], [0.387, 9.993, 7.79], [9.18, 7.925, 11.846], [3.53, 2.74, 20.985], [1.448, 0.438, 5.545], [9.886, 3.114, 11.538], [10.498, 1.302, 13.363], [7.754, 7.709, 8.479], [1.364, 5.208, 12.451], [8.077, 10.421, 8.245], [6.84, 4.24, 10.449], [2.615, 4.956, 13.399], [0.643, 8.482, 5.608], [5.111, 9.277, 6.169], [0.287, 9.986, 6.167], [4.492, 8.036, 7.052], [2.027, 2.975, 5.507], [0.948, 0.635, 8.791], [1.867, 4.512, 7.468], [3.167, 6.424, 13.906], [8.473, 9.765, 23.21], [3.762, 4.59, 19.065], [4.592, 9.758, 24.696], [6.572, 6.301, 17.394], [2.734, 9.923, 19.038], [8.706, 4.202, 19.717], [1.629, 6.885, 17.488], [5.479, 8.065, 17.328], [6.394, 9.841, 17.355], [5.174, 7.951, 20.677], [0.638, 1.004, 24.307], [2.28, 6.471, 19.438], [7.358, 1.016, 22.927], [8.803, 6.362, 21.073], [6.11, 9.81, 20.812], [5.89, 1.011, 24.321], [7.769, 6.112, 19.06], [3.23, 6.249, 23.216], [1.249, 4.73, 19.161], [1.783, 9.751, 24.735], [6.761, 8.044, 19.189], [4.592, 6.253, 24.698], [3.64, 6.321, 21.074], [1.785, 6.249, 24.735], [6.74, 1.178, 19.088], [7.038, 6.265, 24.749], [1.788, 2.75, 24.734], [9.399, 7.28, 18.781], [4.642, 4.509, 22.733], [0.64, 8.002, 24.312], [4.638, 1.006, 22.735], [0.64, 4.502, 24.311], [2.138, 2.848, 19.432], [5.658, 0.804, 15.169], [4.595, 2.761, 24.69], [5.402, 3.527, 17.713], [5.702, 1.405, 17.29], [10.089, 7.968, 20.635], [0.783, 2.936, 20.876], [5.194, 1.125, 20.638], [9.897, 1.156, 15.663], [10.42, 4.658, 20.73], [9.885, 1.016, 22.723], [6.138, 2.868, 20.961], [9.89, 8.01, 22.728], [4.643, 8.001, 22.738], [9.843, 9.765, 24.681], [5.889, 4.511, 24.323], [8.476, 6.265, 23.216], [4.143, 1.072, 18.864], [7.36, 8.013, 22.93], [7.038, 2.762, 24.743], [7.035, 9.762, 24.74], [8.816, 9.527, 20.9], [4.982, 4.404, 20.753], [3.565, 9.711, 20.898], [2.112, 1.001, 22.919], [9.844, 6.259, 24.689], [9.334, 9.938, 18.094], [8.474, 2.766, 23.212], [3.228, 9.752, 23.218], [0.94, 6.405, 20.987], [7.644, 9.902, 19.237], [4.108, 7.794, 18.932], [9.887, 4.513, 22.727], [2.116, 8.0, 22.926], [7.36, 4.518, 22.932], [2.112, 4.501, 22.921], [1.341, 8.457, 19.579], [9.846, 2.761, 24.683], [5.891, 8.009, 24.325], [3.228, 2.753, 23.213], [7.818, 0.943, 14.976], [7.234, 2.34, 16.456], [4.062, 2.426, 15.401], [4.87, 1.679, 14.492], [0.3, 1.416, 14.676], [2.256, 2.906, 17.287], [10.472, 8.235, 17.268], [9.881, 8.18, 15.449], [4.036, 5.236, 16.812], [9.359, 8.82, 14.355], [2.762, 6.443, 15.962], [2.204, 8.809, 13.171], [3.656, 9.437, 17.103], [6.16, 5.987, 20.407], [2.21, 4.354, 14.914], [7.369, 5.196, 14.531], [8.999, 3.709, 18.421], [9.72, 2.624, 18.219], [0.018, 0.95, 17.602], [6.952, 4.435, 16.274], [4.194, 8.727, 13.255], [4.84, 7.43, 15.518], [2.471, 9.275, 16.405], [4.958, 1.926, 13.161], [8.502, 4.647, 17.535], [8.298, 9.635, 14.425], [1.391, 9.821, 17.106], [2.278, 8.496, 15.327], [4.376, 4.422, 17.81], [1.464, 0.939, 19.159]]}, "structure_after_r2SCAN": {"cell_angstrom": [10.5, 10.5, 30.0], "elements": "Si O O O O Si O Si O O O O O O O O Si O O O O Si Si O Si Si Si Si O O O O O O O O O Si O O O Si Si O O O Si O Si Si Si Si O O Si O O O O O O O Si Si O O Si Si O Si O O Hf O O O Hf O O Hf O Hf Hf Hf O O O Hf Hf Hf O O O O O O O O O O O Hf O Hf Hf O O O Hf Hf O Hf O Hf O O O O O Hf Hf O O O O O Hf O O O O Hf Hf O Hf O O O O O O O Hf Hf Sc O O B B O Sc O O B Sc Sc O O O O B O Sc Sc O O B O O O O O B O", "tags": "111110011001101000000000011101110111111111001001100110110110101100000001212111111121211212121212122122221121111111212222212221112212211122221222111111111111111111111111111111", "positions_angstrom": [[2.792, 0.734, 11.129], [5.55, 3.422, 10.8], [10.186, 8.793, 12.941], [2.472, 0.254, 12.6], [4.071, 10.546, 10.447], [8.188, 0.898, 6.9], [1.486, 5.811, 5.251], [2.74, 3.172, 15.634], [10.166, 6.886, 11.073], [5.612, 6.841, 7.248], [10.018, 4.666, 8.51], [7.945, 3.245, 9.7], [5.768, 6.513, 12.998], [2.063, 1.444, 7.871], [8.758, 9.005, 10.526], [3.98, 1.221, 5.922], [5.26, 0.381, 6.493], [0.76, 6.857, 7.566], [5.217, 0.581, 8.094], [10.128, 4.132, 6.004], [8.543, 2.496, 7.227], [6.962, 6.324, 8.046], [1.515, 7.2, 6.16], [6.756, 0.891, 6.088], [4.861, 9.972, 9.202], [1.223, 6.485, 11.177], [9.28, 2.412, 10.164], [9.457, 2.223, 12.454], [9.312, 0.175, 5.926], [3.88, 4.377, 12.594], [7.458, 4.914, 11.766], [2.114, 7.76, 11.469], [3.102, 7.544, 6.374], [8.314, 2.517, 13.521], [1.837, 2.018, 14.986], [3.147, 2.328, 11.143], [6.265, 9.421, 9.813], [4.837, 7.571, 13.716], [1.534, 0.259, 10.211], [10.261, 1.752, 9.071], [6.517, 5.47, 9.369], [4.407, 3.034, 11.852], [1.259, 4.335, 5.964], [4.125, 8.691, 8.509], [1.607, 5.68, 9.83], [7.865, 5.227, 7.181], [2.407, 1.551, 6.241], [8.124, 7.343, 12.588], [7.311, 5.998, 12.952], [0.943, 5.465, 8.388], [9.067, 4.085, 7.259], [7.748, 9.157, 9.249], [8.877, 1.24, 11.262], [0.387, 9.993, 7.79], [9.291, 8.069, 11.737], [3.865, 3.174, 20.83], [1.448, 0.438, 5.545], [9.982, 3.338, 11.35], [10.785, 1.729, 13.252], [7.754, 7.709, 8.479], [1.419, 5.441, 12.464], [8.077, 10.421, 8.245], [6.882, 4.274, 10.399], [2.738, 5.197, 13.307], [0.643, 8.482, 5.608], [5.111, 9.277, 6.169], [0.287, 9.986, 6.167], [4.492, 8.036, 7.052], [2.027, 2.975, 5.507], [0.948, 0.635, 8.791], [1.867, 4.512, 7.468], [3.336, 6.672, 13.776], [8.838, 10.219, 23.031], [4.07, 5.028, 18.921], [4.957, 10.212, 24.518], [6.839, 6.676, 17.247], [3.046, 10.335, 18.859], [9.022, 4.613, 19.58], [1.927, 7.289, 17.366], [5.782, 8.442, 17.126], [6.708, 10.227, 17.185], [5.514, 8.369, 20.486], [1.003, 1.457, 24.128], [2.604, 6.886, 19.29], [7.722, 1.47, 22.748], [9.139, 6.804, 20.902], [6.441, 10.224, 20.638], [6.254, 1.465, 24.142], [8.091, 6.524, 18.882], [3.595, 6.703, 23.037], [1.575, 5.138, 19.012], [2.148, 10.205, 24.556], [7.086, 8.454, 18.999], [4.957, 6.706, 24.519], [3.983, 6.769, 20.909], [2.149, 6.702, 24.556], [7.015, 1.576, 18.915], [7.402, 6.718, 24.57], [2.152, 3.204, 24.555], [9.723, 7.683, 18.61], [5.007, 4.962, 22.554], [1.005, 8.455, 24.133], [5.003, 1.46, 22.556], [1.004, 4.955, 24.132], [2.433, 3.23, 19.32], [5.887, 1.078, 15.047], [4.96, 3.214, 24.511], [5.672, 3.908, 17.584], [5.933, 1.767, 17.122], [10.409, 8.414, 20.452], [1.086, 3.366, 20.744], [5.518, 1.539, 20.455], [10.12, 1.441, 15.526], [10.743, 5.101, 20.548], [10.25, 1.469, 22.544], [6.47, 3.289, 20.78], [10.254, 8.464, 22.549], [5.007, 8.454, 22.559], [10.207, 10.218, 24.502], [6.254, 4.965, 24.144], [8.84, 6.718, 23.037], [4.416, 1.49, 18.702], [7.725, 8.466, 22.751], [7.403, 3.216, 24.564], [7.4, 10.216, 24.561], [9.141, 9.964, 20.731], [5.329, 4.825, 20.576], [3.898, 10.16, 20.723], [2.476, 1.455, 22.74], [10.208, 6.713, 24.51], [9.664, 10.342, 17.942], [8.838, 3.219, 23.033], [3.593, 10.206, 23.039], [1.267, 6.845, 20.825], [7.949, 10.32, 19.054], [4.429, 8.219, 18.75], [10.252, 4.967, 22.548], [2.48, 8.454, 22.747], [7.725, 4.972, 22.753], [2.476, 4.954, 22.742], [1.664, 8.888, 19.418], [10.21, 3.215, 24.504], [6.256, 8.462, 24.146], [3.593, 3.206, 23.034], [8.049, 1.198, 14.883], [7.472, 2.675, 16.314], [4.299, 2.677, 15.378], [5.038, 1.916, 14.407], [0.544, 1.725, 14.572], [2.474, 3.248, 17.198], [10.778, 8.641, 17.102], [10.12, 8.459, 15.32], [4.301, 5.596, 16.652], [9.568, 9.057, 14.209], [3.0, 6.775, 15.833], [2.408, 8.909, 13.025], [3.971, 9.838, 16.893], [6.499, 6.41, 20.248], [2.425, 4.612, 14.842], [7.615, 5.389, 14.409], [9.286, 4.091, 18.285], [10.009, 3.01, 18.078], [0.352, 1.36, 17.442], [7.207, 4.747, 16.168], [4.412, 8.886, 13.003], [5.07, 7.744, 15.343], [2.772, 9.646, 16.227], [4.976, 2.108, 13.08], [8.773, 5.018, 17.399], [8.531, 9.9, 14.289], [1.71, 10.217, 16.937], [2.537, 8.811, 15.196], [4.664, 4.822, 17.671], [1.755, 1.323, 19.039]]}, "run_times": ["melt and quench of 2 cells with the learned potential PET-MAD, 64 runs (174 atoms): 3,039 to 5,379 s each on 4 vCPUs (AMD EPYC).", "r²SCAN relaxation, 127 runs (174 atoms): 98 to 826 s each on 16 vCPUs (AMD EPYC, Intel Xeon).", "HSE06 single point, 4 runs (174 atoms): 584 to 919 s each on 16 vCPUs (AMD EPYC, Intel Xeon)."]}